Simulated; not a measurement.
{"formula": "CaAgInF6", "space_group": "P4_2nm", "property": "refractive index and optical absorption", "method": {"name": "r²SCAN by independent particles, moved to HSE06's gap, without excitons, local fields, phonons or spin–orbit coupling", "program": "dft", "known_error": "In our tests on 54 crystals with direct gaps over 1.2 eV, it missed the refractive index measured below the gap by 3% on average, while Abbe numbers were about a quarter too high, and absorption near the edge was often only half the measured."}, "notes": ["The onsets rest on HSE06's gap, which is too narrow in such halides, and leave out excitons, which lower a real edge and so take back part of that error. In our tests on five, that gap lay from 1.5 eV under the measured edge of absorption to 0.3 above it.", "The remaining notes are on the crystal's structure and ground state.", "r²SCAN puts Cu's and Ag's filled d levels too high, so such a compound's gap is typically 1 to 2 eV too narrow, and can close."], "caution": "Some of these results are doubtful; see the notes after them.", "values": {"refractive_index_at_long_wavelengths": 1.49, "electronic_permittivity": 2.21, "refractive_index_at_589_nm": 1.5, "refractive_index_at_589_nm_by_polarisation": {"across c": 1.49, "along c": 1.51}, "birefringence_at_long_wavelengths": 0.02, "birefringence_at_589_nm": 0.02, "abbe_number": 63, "onset_of_direct_absorption_at_1_per_μm_eV": 4.72, "onset_above_band_gap_eV": 0.71, "onset_of_direct_absorption_at_10_per_μm_eV": 7.83, "direct_absorption_at_589_nm_per_μm": 0, "efficiency_of_an_ideal_solar_cell_0.5_μm_thick_by_direct_absorption_percent": 0.0}, "structure": {"cell": {"a": 5.205, "c": 10.516}, "sites": [["Ag", "2a", 0, 0, 0], ["Ca", "2a", 0, 0, 0.3303], ["In", "2a", 0, 0, 0.6659], ["F", "4c", 0.1777, 0.1777, 0.51], ["F", "4c", 0.1974, 0.1974, 0.8078], ["F", "4c", 0.2182, 0.2182, 0.179]], "relaxed_in": "r²SCAN", "starting_structure": "a calculated one from the Alexandria database"}, "ground_state": {"method": "r²SCAN", "program": "dft", "energy_above_hull_meV_per_atom": 37, "magnetic_order": "none"}, "notes_on_the_results": {"notes": ["Every transition is moved up by 1.53 eV, which makes the least direct gap 4.21 eV, as in HSE06. The band gap in HSE06 is 4.01 eV, and without phonons nothing is absorbed between the two.", "The transition across r²SCAN's least direct gap, at Γ, is forbidden or nearly so: its Kane energy 2|p|²/m is under 0.01 eV. The first transition at that point whose mean Kane energy is 1 eV or more lies 3.05 eV higher.", "Direct absorption that is under 1 per μm, but can still matter in a thick piece, begins at the least direct gap of 4.21 eV.", "Some polarisation reaches 1 per μm at 4.65 eV, and at 4.87 eV all of them do, a spread of 0.22 eV. By axis, it is first reached at 4.65 eV across c and 4.87 eV along c.", "Up to 11 eV, the mean ε₂, smoothed, has peaks of 0.25 at 6.1 eV and 1.6 at 10.1 eV.", "Spin–orbit coupling, which is left out, narrows the band gap by 0.06 eV, and may move the onsets by as much."]}, "run_times": {"this_property": ["HSE06 single point with band energies (18 atoms, 75 k-points, bands at 5 k-points): 47 s on 16 vCPUs (AMD EPYC).", "r²SCAN single point with independent-particle optics, 2 runs (18 atoms, 64 k-points): 25 s (1 k-point for the optics, 40 empty bands) and 6.6 min (69 empty bands) on 4 vCPUs (AMD EPYC).", "Together these used 40 vCPU-minutes."]}}